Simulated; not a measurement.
{"formula": "Sr2YAlTe5", "space_group": "Cmc2_1", "property": "point defect", "of": {"defect": "La on Sr's site", "site": ["Sr", "4a", 0, 0.1196, 0]}, "method": {"name": "r²SCAN+rVV10 supercell at one k-point, searched from several starting structures in PBEsol, corrected for its size, and set against HSE06's band edges", "program": "VASP 6.6.1, with our DFT code for the band edges and the permittivity, and pydefect 0.10.1 for the correction"}, "notes": ["Charges from +1 to −1 were calculated, in a supercell of 54 atoms whose images lie 11.9 Å apart. There, at one mean-value k-point, away from Γ, VASP relaxed eleven defect structures with PBEsol, and then, with r²SCAN+rVV10, the best at each charge that the defect held. A relaxation stops, often at its first step in the second functional, once it is predicted to gain under 4 meV more in the first or 8 meV in the second, and that gain is counted. One that runs out of steps may have up to 50 meV left. The size correction (after Kumagai and Oba) uses a static permittivity of 13.4 to 14.5 by axis. Of two sites it is on the one that is lowest at a charge of +1, by 0.03 eV in PBEsol. Its other charges were started only there, and on another site its levels may differ.", "Only the nearest neighbours are listed, so longer bonds may be left out.", "The remaining notes are on the crystal's structure and ground state.", "The gap in r²SCAN+rVV10 is typically 20 to 30% too narrow, by our tests.", "With spin–orbit coupling a gap in r²SCAN+rVV10 is usually too narrow, so it needn't be nearer the real one than the gap without."], "caution": "Some of these results are doubtful; see the notes after them.", "structure": {"cell": {"a": 4.361, "b": 19.802, "c": 13.788}, "sites": [["Sr", "4a", 0, 0.1196, 0], ["Sr", "4a", 0, 0.1237, 0.3566], ["Y", "4a", 0, 0.2044, 0.6563], ["Al", "4a", 0, 0.4393, 0.255], ["Te", "4a", 0, 0.0429, 0.6451], ["Te", "4a", 0, 0.2945, 0.0046], ["Te", "4a", 0, 0.3124, 0.3172], ["Te", "4a", 0, 0.3554, 0.6767], ["Te", "4a", 0, 0.5014, 0.4177]], "relaxed_in": "r²SCAN+rVV10", "starting_structure": "a calculated one from the Alexandria database"}, "values": {"host_band_gap_eV": 1.76, "stable_charges": [1, 0], "further_charges_may_be_stable": true, "transition_levels": [{"charges": "+1/0", "above_valence_band_eV": 1.74, "below_conduction_band_eV": 0.03, "kind": "shallow donor"}], "formation_energy_with_fermi_level_at_valence_band_top_eV": {"+1": -1.11, "0": 0.63}, "formation_energy_with_fermi_level_in_mid_gap_eV": -0.22, "growth_for_these_energies": {"favours_the_defect": "most", "chemical_potentials_from_elements_at_0_K_eV": {"La": -3.26, "Sr": -3.11}, "in_equilibrium_with": ["the phases into which the crystal would decompose, in its place", "elemental Al", "solid SrTe from the Materials Project", "solid SrAl₂Te₄ (structure by analogy)", "solid SrY₂Te₄ (structure by analogy)", "solid La₃YTe₆ (structure by analogy)"]}}, "ground_state": {"method": "r²SCAN+rVV10", "program": "our DFT code", "energy_above_hull_meV_per_atom": 9, "magnetic_order": "none"}, "notes_on_the_results": {"notes": ["Aligned by the mean electrostatic potential, HSE06's valence-band top lies 0.25 eV below r²SCAN+rVV10's, and its conduction-band bottom 0.10 eV above r²SCAN+rVV10's, whose gap is 1.41 eV with the supercell's settings. These values leave out spin–orbit coupling, which narrows the ground state's gap by 0.24 eV. Unless it is said below, a deep level stays put while those edges move, so its depth changes by that edge's shift.", "The level (+1/0) is shallow: no deeper state of its electron was found by a search that began in PBEsol, and a hydrogen-like model with a calculated band mass of 0.43 free-electron masses binds it by roughly 0.03 eV.", "At a charge of +1, it has 8 Te at 3.23 to 3.79 Å, where Sr had 8 Te at 3.31 to 3.79 Å.", "These energies put the crystal 9 meV per atom above its competing phases of other formulas, which is within the functional's error, so it is taken as level with them, which narrows the chemical potentials' range or fixes them.", "Where La has a partly filled d or f shell, its levels are less sure, since r²SCAN misplaces such a shell. At a charge of −1 the extra electrons spread widely from each of the search's usual starting structures that settled in PBEsol, whose conduction band lies too low. So four distorted starting structures were relaxed again at a k-point where that band lies 0.66 eV higher. None gave a settled structure with those electrons localised in the gap. A DX centre isn't ruled out.", "With the Fermi level less than 1.11 eV above the valence-band top its energy is below zero, so it would form until it had pushed the Fermi level back."], "on_the_method": {"known_error": "Twenty donors' levels were 0.15 eV from measured ones on average, but the seven deeper than 0.1 eV were 0.4 off and the worst 1.4; formation energies were 0.5 eV off for Schottky and Frenkel pairs, nearly all in halides, and a like calculation of neutral oxygen vacancies was 0.8 eV off."}}, "run_times": {"this_property": ["Our DFT code, r²SCAN single point, 2 runs (18 atoms): 27 s (20 k-points) and 69 s (80 k-points) on 4 vCPUs (AMD EPYC).", "Our DFT code, r²SCAN single point with band energies (18 atoms, 20 k-points, bands at 54 k-points): 29 s on 16 vCPUs (AMD EPYC).", "Our DFT code, r²SCAN single point with band energies, 3 runs (18 atoms): from 31 s (20 k-points, bands at 10 k-points) to 64 s (60 k-points, bands at 4 k-points) on 4 vCPUs, summing to 2.1 min.", "Our DFT code, HSE06 single point (18 atoms, 24 k-points): 4.6 min on 32 vCPUs (Intel Xeon).", "Our DFT code, r²SCAN DFPT Γ-point phonons, permittivity and Born charges with their ground state (18 atoms, 24 k-points, 162-point k-mesh for the density and further k-points of its own for the field's response): 4.7 min on 16 vCPUs (Intel Xeon).", "pydefect, finite-size charge corrections, 10 runs: 1 to 3 s each on 4 vCPUs, summing to 21 s.", "Its runs, timed or not, include those on the perfect crystal, and any on an element, but not those behind its hull of competing phases."]}}